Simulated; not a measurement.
{"formula": "PdRhF6", "space_group": "P2_1/c", "property": "refractive index and optical absorption", "method": {"name": "r²SCAN by independent particles, moved to HSE06's gap, without excitons, local fields, phonons or spin–orbit coupling", "program": "dft", "known_error": "We have no test on magnets, and in our tests on 54 other crystals with direct gaps over 1.2 eV, it missed the refractive index measured below the gap by 3% on average."}, "notes": ["The onsets share the error of HSE06's gap. In our one test on a magnet of a 4d or 5d metal HSE06's gap was about 2 eV wider than the measured one, and in 44 magnetic insulators of 3d metals it missed by 0.7 eV on average.", "Coordinates of k are in the reciprocal axes of the conventional cell.", "The remaining notes are on the crystal's structure and ground state.", "r²SCAN can choose the wrong magnetic order, or give one to a crystal that really has none."], "caution": "Some of these results are doubtful; see the notes after them.", "structure": {"cell": {"a": 4.931, "b": 5.336, "c": 9.026, "beta": 122.28}, "sites": [["Pd", "2a", 0, 0, 0], ["Rh", "2d", 0.5, 0, 0.5], ["F", "4e", 0.0988, 0.1765, 0.4271], ["F", "4e", 0.2634, 0.6838, 0.4243], ["F", "4e", 0.4136, 0.0509, 0.2642]], "relaxed_in": "r²SCAN", "starting_structure": "a calculated one from the Alexandria database"}, "values": {"refractive_index_at_long_wavelengths": 2.58, "electronic_permittivity": 6.66, "refractive_index_at_589_nm": 3.24, "refractive_index_at_589_nm_by_polarisation": {"at 4° from a": 3.07, "nearly perpendicular to the ab plane": 2.51, "along b": 4.17}, "birefringence_at_long_wavelengths": 0.588, "birefringence_at_589_nm": 1.652, "abbe_number": null, "onset_of_direct_absorption_at_1_per_μm_eV": 1.69, "onset_above_band_gap_eV": 0.01, "onset_of_direct_absorption_at_10_per_μm_eV": 1.74, "direct_absorption_at_589_nm_per_μm": 37, "efficiency_of_an_ideal_solar_cell_0.5_μm_thick_by_direct_absorption_percent": 28.9}, "ground_state": {"method": "r²SCAN", "program": "dft", "energy_above_hull_meV_per_atom": 25, "magnetic_order": "antiferromagnetic"}, "notes_on_the_results": {"notes": ["Every transition is moved up by 1.27 eV, which makes the least direct gap 1.69 eV, as in HSE06. That is also its band gap, to within 0.02 eV.", "The transition across r²SCAN's least direct gap, at the zone-boundary point k = (0, 0.5, 0), is forbidden or nearly so: its Kane energy 2|p|²/m is under 0.01 eV. No transition at that point up to 3.0 eV higher has a mean Kane energy of 1 eV. But absorption is strong just above that gap, so the transition across the least direct gap doesn't describe the edge.", "The polarisations' onsets lie close together: their spread, from where one reaches 1 per μm to where all do, is 0.05 eV.", "Up to 9 eV, the mean ε₂, smoothed by 0.1 eV, has 5 peaks, of which the lowest in energy and the most prominent are 10 at 1.9 eV, 6.9 at 3.0 eV, 3.9 at 5.7 eV and 4.0 at 7.7 eV.", "Light of 589 nm lies above the direct gap, so the index there is the real part of a complex one, which we haven't tested and which can change fast with the wavelength. The mean index doesn't rise from 656 nm to 486, where it is 3.01 and 2.08, so it has no Abbe number.", "Sunlight (AM1.5G) offers 23.2 mA/cm² above the band gap of 1.68 eV, of which a film 500 nm thick on a mirror, with no reflection at its front, absorbs 22.8. With only the radiative loss of a perfect absorber with that gap, a film's efficiency would be 28.9%. That is as uncertain as the absorption near the edge.", "The shift exceeds the gap that it corrects, so the strength of the absorption near the edge is uncertain. Where that absorption is strong, the index is uncertain too, even at long wavelengths. In a magnet one shift for all transitions is crude, and those within an ion's own shell, which colour many such crystals, are missing.", "The remaining notes are on the crystal's structure and ground state.", "Another structure of this formula, one built by analogy with a form of NiRhF₆, in space group R-3, lies 10 meV per atom below the crystal.", "Without a U, the gap in r²SCAN of a compound with moments on an open d shell can be several times too narrow."]}, "run_times": {"this_property": ["HSE06 single point with band energies (16 atoms, 36 k-points, bands at 7 k-points, spin-polarised): 48 s on 16 vCPUs (AMD EPYC).", "r²SCAN single point with independent-particle optics (16 atoms, 200 k-points, 100-point k-mesh for the optics, 143 bands, k·p interpolation between the k-points, spin-polarised): 63 s on 16 vCPUs (AMD EPYC).", "r²SCAN single point with independent-particle optics (16 atoms, 200 k-points, 1 k-point for the optics, 39 empty bands, spin-polarised): 64 s on 16 vCPUs (AMD EPYC).", "Together these used 47 vCPU-minutes."]}}